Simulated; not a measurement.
{"material": "amorphous Si₄₂Al₂₃Zr₂₃B₁₂ oxynitride with 44% N", "nominal_atomic_percent": {"Al": 9.22, "B": 4.81, "N": 26.37, "O": 33.56, "Si": 16.83, "Zr": 9.22}, "how_its_cells_were_made": "The learned potential PET-MAD-S 1.6 cooled 6 melts of about 100 atoms (starting temperature 4000 to 4400 K) at 110 to 120 K/ps, with its pressure corrected to DFT's, to 45% of their starting temperature, and then to 300 K in a few ps. VASP, in r²SCAN+rVV10 without spin, then relaxed each glass's atoms and volume at 0 K. Springs kept the hot anions from pairing. So fast a quench leaves more disorder than a real glass has, and the composition may really crystallise or unmix.", "caution": "Some of these results are doubtful; see the notes after them.", "cells": 6, "density": {"method": "The volume that VASP's r²SCAN+rVV10 gave after the learned potential's quench.", "known_error": "It was 4% from the measured density (root mean square) in 45 oxide glasses and dense films.", "g_per_cm3": 3.52}, "thermal_conductivity": {"method": "Calculated by the harmonic theory of Allen and Feldman, in r²SCAN+rVV10 without spin, by our plane-wave PAW DFT code. That relaxed each cell's atoms again at its volume, to 0.003 eV/Å, and found its force constants by perturbation theory, at 500 eV and Γ. They were interpolated to 4×4×4 wavevectors, with the long-ranged forces of the Born charges. A mode's diffusivity sums its couplings to the others by the heat flux, and we gave that sum's delta function a Gaussian's standard deviation of 1.5 to 1.6 meV, which is four spacings of the lower half of the modes. The modes have Bose–Einstein statistics, and the structure is frozen at every temperature. Anharmonicity, the long free paths of sound waves, any electrons' heat and a film's interfaces are left out.", "known_error": "It usually reads low, and it failed its check on films. For about 55 bulk oxide glasses at room temperature, it gave a median 0.8 of the measured value, and 0.65 to 1.1 for eight in ten. About a quarter of those were measured as diffusivities, which we multiplied by our own heat capacities. For 19 oxide and nitride films the median was 0.8 too, but that range was 0.5 to 1.6, and it predicted the changes between one laboratory's films no better than assuming none. In–Zn and In–Ga–Zn oxides read 0.45 to 0.75, and no oxide of Hf or Zr could be checked. Other temperatures are nearly unchecked, and the cold values can be much lower still, as Si₃N₄'s was at 100 K.", "numerical_tests": "In tests on three to fourteen oxide cells each, other k-points, a higher cutoff or HSE06 moved the value at 300 K by under 2%. Twice the atoms moved Al₂O₃'s by 2%, and SiO₂'s by −1 ± 8%. VASP's force constants, with our own sum, agreed within 3% in two cells.", "at_300_k_w_per_m_k": 0.944, "its_standard_error_over_the_cells": 0.02, "by_cell_at_300_k_w_per_m_k": {"1": 0.947, "2": 0.978, "3": 0.93, "4": 0.885, "5": 1.02, "6": 0.906}, "thermal_diffusivity_at_300_k_mm2_per_s": 0.441, "by_temperature_w_per_m_k": {"100 K": 0.406, "150 K": 0.604, "200 K": 0.752, "250 K": 0.862, "300 K": 0.944, "400 K": 1.05, "500 K": 1.12, "600 K": 1.16}}, "minimum_thermal_conductivity": {"method": "Cahill and Pohl's formula, for comparison, with the speeds of sound from Voigt's averages of VASP's r²SCAN+rVV10 elastic constants. For those a learned potential proposed how the ions follow a strain.", "known_error": "For about 75 oxides and nitrides, the value at 300 K was a median 1.0 times the measured one, and 0.7 to 1.6 for eight in ten. Such cells' Young's moduli average about a fifth under the measured ones, so the speeds are probably a tenth low.", "longitudinal_and_transverse_speeds_km_per_s": [7.18, 3.95], "at_300_k_w_per_m_k": 1.3, "at_high_temperature_w_per_m_k": 1.6}, "thermodynamics": {"method": "Our harmonic sums over the same r²SCAN+rVV10 modes of our DFT code, at constant volume.", "known_error": "They weren't checked against measurements. They leave out anharmonicity, expansion, the glass transition and the configurational entropy.", "heat_capacity_j_per_g_k": {"100 K": 0.194, "150 K": 0.324, "200 K": 0.437, "250 K": 0.532, "300 K": 0.61, "400 K": 0.723, "500 K": 0.796, "600 K": 0.845}, "vibrational_entropy_at_300_k_j_per_k_and_mole_of_atoms": 13.5, "zero_point_energy_mev_per_atom": 98.3}, "vibrations": {"method": "Our sums over the same harmonic r²SCAN+rVV10 modes and Allen–Feldman diffusivities of our DFT code, with the cells pooled. A participation ratio is 1 where all atoms share a mode's energy equally.", "known_error": "They weren't checked against measurements. In four cells of various glasses, VASP's wavenumbers agreed within about 5 cm⁻¹ (root mean square). So small a cell describes the lowest band poorly, and overstates a localised mode's participation ratio.", "columns": ["per cent of the modes", "their mean diffusivity in mm²/s", "per cent of the conductivity at 300 K", "their mean participation ratio at Γ", "per cent of the infrared intensity at Γ, by the Born charges of every cell"], "by_wavenumber_per_cm": {"0 to 100": [3.6, 0.946, 12.5, 0.22, 0.4], "100 to 200": [11.7, 0.583, 24.0, 0.32, 2.1], "200 to 300": [13.4, 0.499, 21.8, 0.43, 4.0], "300 to 400": [12.7, 0.417, 15.6, 0.45, 6.3], "400 to 500": [11.7, 0.365, 10.9, 0.42, 9.4], "500 to 600": [9.7, 0.321, 6.7, 0.36, 10.3], "600 to 700": [8.6, 0.244, 3.6, 0.3, 10.1], "700 to 800": [6.9, 0.2, 1.9, 0.24, 11.2], "800 to 900": [6.4, 0.171, 1.2, 0.18, 12.9], "900 to 1000": [6.6, 0.198, 1.1, 0.17, 12.7], "1000 to 1100": [4.7, 0.201, 0.6, 0.12, 8.4], "1100 to 1200": [2.0, 0.116, 0.1, 0.06, 3.9], "1200 to 1300": [0.8, 0.073, 0.0, 0.04, 2.6], "1300 to 1400": [0.7, 0.066, 0.0, 0.03, 2.6], "1400 to 1500": [0.4, 0.07, 0.0, 0.02, 2.0], "1700 to 1800": [0.1, 0.031, 0.0, 0.02, 0.3], "1800 to 1900": [0.1, 0.055, 0.0, 0.02, 0.8]}}, "dielectric_response": {"method": "Perturbation theory in r²SCAN+rVV10 by our DFT code, on a shifted 2×2×2 mesh, with the ions' part from the harmonic modes at Γ. One soft mode can dominate that part in a cell, so these are medians over every cell.", "known_error": "These weren't themselves checked against measurements. In 356 oxide cells both constants were a median 2% above those of a method in VASP, whose static constant erred by about 25% against measured oxides. That one was 1.6 to 1.8 times too high for five of nine films with much La or Zr, and only 0.4 to 0.6 of the four highest measured constants, those of Nb₂O₅, SrTa₂O₆, LaLuO₃ and a bismuth borate.", "electronic_dielectric_constant": 3.85, "static_dielectric_constant": 10.9, "mean_born_charges_e": {"Al": 2.84, "B": 2.14, "N": -2.44, "O": -2.1, "Si": 3.32, "Zr": 4.61}}, "notes_on_the_results": {"caution": ["In these cells, as last relaxed in r²SCAN+rVV10 by our DFT code, boron has only two neighbours within 2 Å at 3 of 29 sites. The learned potential's fast quench often leaves such atoms, which a real glass needn't have. In r²SCAN+rVV10, cells with them typically have a harmonic mode at 1,800 to 2,100 cm⁻¹, which cells without them lack."]}, "run_times": ["r²SCAN+rVV10 relaxation, perturbation theory with a field and Allen–Feldman sums in our DFT code, 6 runs (97 to 102 atoms): 379 to 466 s each on 16 vCPUs (AMD EPYC)."]}